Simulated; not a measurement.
{"formula": "Cu3Au2Zn8", "space_group": "Cmmm", "property": "Bader charges", "method": {"name": "r²SCAN, with Bader's analysis of the density", "program": "our DFT code", "known_error": "In our tests on over 100 crystals, our DFT code's and VASP's mean charges of an element differed by 0.01 e in the median, and by about 0.3 e at most, in perchlorates, where our DFT code's match a calculation with all the electrons."}, "notes": ["Sites are numbered by element in the order of the structure's list, and are given only where an element's atoms differ by 0.05 e or more.", "A Bader charge is not an oxidation state: in a salt it's usually smaller, and in an alloy it also counts how the atoms share the space.", "Our own script averages the atoms' charges, and gives any maximum of the density on a bond between two like atoms of a non-metal or metalloid to those atoms.", "Electrons between the atoms, as in an electride, count as an atom's unless the density has a maximum there.", "The values leave out spin–orbit coupling."], "structure": {"cell": {"a": 7.948, "b": 13.612, "c": 3.739}, "sites": [["Cu", "2a", 0, 0, 0], ["Cu", "4h", 0.2296, 0, 0.5], ["Au", "4i", 0, 0.2602, 0], ["Zn", "4j", 0, 0.1283, 0.5], ["Zn", "4j", 0, 0.4016, 0.5], ["Zn", "8p", 0.2514, 0.3776, 0]], "relaxed_in": "r²SCAN", "starting_structure": "a calculated one from the Alexandria database"}, "values": {"mean_charges_e": {"Cu": -0.26, "Au": -0.83, "Zn": 0.3}, "charges_of_unlike_sites_e": {"Cu1": -0.11, "Cu2": -0.33}, "mean_basin_volumes_Å3": {"Cu": 13.4, "Au": 24.2, "Zn": 14.2}}, "ground_state": {"method": "r²SCAN", "program": "our DFT code", "energy_above_hull_meV_per_atom": 80, "magnetic_order": "none"}, "run_times": {"this_property": ["Our DFT code, r²SCAN single point with Bader charges (13 atoms, 480 k-points): 14 s on 16 vCPUs (AMD EPYC)."]}}